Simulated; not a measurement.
{"formula": "CaNiIn", "space_group": "C2/m", "property": "optical response and colour of a metal", "method": {"name": "r²SCAN", "program": "dft", "known_error": "In our tests on 21 metals, its reflectance near 633 nm missed the measured one by 4 percentage points in the median, but by 19 to 28 in copper, TiN and AuAl₂, and in an earlier test by 38 in VN."}, "notes": ["The spectrum is that of independent particles, without local fields or spin–orbit coupling. The free electrons' damping isn't calculated, but taken as 0.1 eV. The transitions between bands are smeared by 0.1 eV, and their lifetimes, which would smooth peaks and dips, are left out.", "A reflectance is a flat surface's at normal incidence, and the colour is that of its mirror reflection in daylight. They and ε are means over polarisations. The film is free-standing and has that mean ε, and the sunlight is AM1.5G. The sphere is far smaller than the wavelength, and a value for a range is a mean over photon energy.", "The lowest plasmon is taken as the first energy at which ε₁ rises through zero with an ε₂ under 2, or under 5 if that zero is sharp. The strongest peak of energy loss can lie far higher. Over 8 eV ε₁ often grazes zero, so the plasmon can be many eV wide, and another zero could have counted. Its energy hasn't been tested against measurement."], "structure": {"cell": {"a": 12.283, "b": 4.163, "c": 5.249, "beta": 102.11}, "sites": [["Ca", "4i", 0.1267, 0, 0.3199], ["Ni", "4i", 0.2165, 0, 0.8897], ["In", "4i", 0.4118, 0, 0.2067]], "relaxed_in": "r²SCAN", "starting_structure": "a calculated one from the Alexandria database"}, "values": {"unscreened_plasma_energy_of_free_electrons_eV": 3.82, "least_unscreened_plasma_energy_over_polarisations_eV": 2.71, "polarisation_of_plasmon_and_onset": "in the direction in which the crystal conducts best", "lowest_plasmon_eV": 11.27, "interband_onset_eV": null, "reflectance_percent": {"450 nm": 48, "550 nm": 53, "633 nm": 58, "650 nm": 59}, "permittivity_at_633_nm": {"ε1": -5.6, "ε2": 14}, "interband_ε2": {"0.5 eV": 69, "0.75 eV": 37, "1 eV": 29, "1.25 eV": 27, "1.5 eV": 22, "2 eV": 13, "3 eV": 9.9, "5 eV": 4.2}, "plasmonic_quality_−ε1/ε2_at_633_nm": 0.41, "colour_CIELAB": {"L*": 78, "a*": 2, "b*": 5, "C*": 5}, "sunlight_absorbed_by_an_opaque_piece_percent": 40, "daylight_through_a_10_nm_film_percent": 34, "width_of_hyperbolic_range_eV": 0.0, "absorption_of_a_small_sphere_in_water_um2_per_um3": {"400 to 700 nm": 22, "700 to 1350 nm": 5.6}, "mean_interband_ε2_from_800_to_2500_nm": 33}, "ground_state": {"method": "r²SCAN", "program": "dft", "energy_above_hull_meV_per_atom": 22, "magnetic_order": "none"}, "notes_on_the_results": {"notes": ["The free electrons' plasma energy is 3.82 eV (4.5 along b, 4.0 nearly perpendicular to the bc plane and 2.7 at 8° from c). The plasmon is given for light polarised in the direction in which the crystal conducts best. With the transitions between bands, the lowest plasmon lies at 11.27 eV, where that polarisation's ε₁ rises through zero and ε₂, with the free electrons' part, is 0.68.", "For light polarised in the direction in which the crystal conducts best, the ε₂ of the transitions between bands is already over 1 at 0.3 eV, the lowest energy that is looked at, so no onset is given. A clear window, in which it stays under 1 just above the plasmon, is looked for only where the plasmon lies under 5 eV.", "At 633 nm, by axis, ε is −8.6 + 14i along b, −7.5 + 13i at 45° from a and −0.73 + 14i at 33° from c. Depending on the polarisation, the reflectance runs from 52 to 63%, a contrast of 11 points.", "The absorption of a small sphere of it in water has no strong, clear peak between 0.5 and 5 eV, but rises to 112 μm² per μm³ by 5 eV. The sphere's plasmon needs ε₁ near −3.5 and a small ε₂.", "From 2.59 eV to 3.65 eV, ε₁ is negative for one polarisation and positive for another, and that is the widest of several such stretches. But to count as hyperbolic it has to be larger in size than ε₂ in both, and no such range is 0.05 eV wide. Within that stretch it comes nearest at 3.32 eV, where ε is −4.2 + 8.6i at 42° from c and 1.3 + 9.4i at 30° from a."]}, "run_times": {"this_property": ["r²SCAN single point with independent-particle optics (6 atoms, 540 k-points, 270-point k-mesh for the optics, 100 bands, k·p interpolation between the k-points): 1.7 min on 4 vCPUs (AMD EPYC)."]}}